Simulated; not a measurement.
{"formula": "CsKRe2O8", "space_group": "R-3m", "property": "relaxed structure and formation energy", "method": {"name": "r²SCAN", "program": "our DFT code", "known_error": "On oxides and halides in our tests, it missed measured formation enthalpies by 0.07 eV per atom and volumes by 1% on average. Its competing phases and elements may have used any of our builds. Put on one zero, their energies agreed within 0.13 meV per atom in nine of ten, but about one magnetic run in fifty ended in another state."}, "notes": ["The values with spin–orbit coupling rest on a further run, with no atom moved. All the others leave it out. In our tests on six compounds, our DFT code and VASP differed by 0.01 eV per atom on average in the coupling's effect on the formation energy.", "The hull is built from a list of measured and predicted phases of these elements, in the same method. Most of those were relaxed by a learned potential and then loosely by DFT, which in a few left the potential's cell as it was.", "In our tests the cohesive energies of 22 transition metals missed by 0.4 eV per atom on average, and a compound carries its elements' errors in proportion.", "A label such as O1 counts that element's sites, in the structure's order.", "The formation energy is relative to bcc Cs, bcc K, hcp Re and O₂ molecules.", "Our list of phases has no other structure of this formula, so none was compared.", "The gap in r²SCAN is typically 20 to 30% too narrow, by our tests."], "values": {"formation_energy_eV_per_atom": -2.03, "energy_above_hull_meV_per_atom": 25, "cohesive_energy_eV_per_atom": 5.31, "band_gap_eV": 4.87, "gap_is_direct": false, "least_direct_gap_eV": 4.96, "density_g_per_cm3": 4.83, "volume_Å3_per_atom": 19.28, "magnetic_order": "none", "formation_energy_with_spin_orbit_eV_per_atom": -2.019, "band_gap_with_spin_orbit_eV": 4.84, "least_direct_gap_with_spin_orbit_eV": 4.91, "dimensions_of_bonding": 3, "is_polar": false, "nearest_neighbours_Å": {"Re–O": 1.73, "K–O": 2.74, "Cs–O": 3.19}, "neighbours": {"Cs": "14 O (2 at 3.19 and 12 at 3.46 Å)", "K": "6 O at 2.74 Å [6 more O at 3.56 Å]", "Re": "4 O at 1.73 Å [ReO₄ tetrahedron]", "O1": "1 Re at 1.73 Å and 1 Cs at 3.19 Å", "O2": "1 Re at 1.73 Å, 1 K at 2.74 Å and 2 Cs at 3.46 Å"}, "shortest_distances_of_other_pairs_Å": {"K–Re": 3.81}, "lowest_mixture_of_other_formulas": [{"formula": "CsReO4", "space_group": "Pnma", "share_of_atoms": 0.5, "formation_energy_eV_per_atom": -2.056, "structure_is_from": "the Materials Project"}, {"formula": "KReO4", "space_group": "I4_1/a", "share_of_atoms": 0.5, "formation_energy_eV_per_atom": -2.054, "structure_is_from": "the Materials Project"}], "energy_above_that_mixture_meV_per_atom": 25}, "structure": {"cell": {"a": 6.143, "c": 21.232}, "sites": [["Cs", "3a", 0, 0, 0], ["K", "3b", 0, 0, 0.5], ["Re", "6c", 0, 0, 0.2318], ["O", "6c", 0, 0, 0.1501], ["O", "18h", 0.1532, 0.8468, 0.2588]], "relaxed_in": "r²SCAN", "before_relaxation": {"source": "a calculated one from the Alexandria database", "space_group": "C2/m", "cell": {"a": 11.252, "b": 6.409, "c": 7.872, "beta": 115.4}, "sites": [["Cs", "2a", 0, 0, 0], ["K", "2d", 0, 0.5, 0.5], ["Re", "4i", 0.223, 0, 0.688], ["O", "4i", 0.1481, 0, 0.441], ["O", "4i", 0.3947, 0, 0.768], ["O", "8j", 0.1731, 0.2236, 0.769]]}}, "notes_on_the_results": {"notes": ["DFT reaches this structure both by itself and after a learned potential has taken the relaxation's first steps. No distortion of lower symmetry was looked for, except any that an order of spins or orbitals brings, so the crystal may be unstable against one.", "The crystal's relaxation began in space group C2/m with 12 atoms in the primitive cell, and ended within 0.03 Å of the higher symmetry of space group R-3m.", "No moments survive from a start with parallel spins.", "The band gap is indirect, from the zone-boundary point k = (0.5, 0, 0.5) to the zone-boundary point k = (0, 0.5, 1). The least direct gap lies at a point near k = (0.17, 0, 1.26). Here k is in the reciprocal axes of the conventional cell."]}, "run_times": {"relaxation_and_ground_state": ["The learned potential PET-MAD, first guess at the structure, which DFT may not use (12 atoms): 16 s on 4 vCPUs (AMD EPYC).", "Our DFT code, r²SCAN single point, 3 runs (12 atoms): from 4 s (24 k-points) to 10 s (36 k-points, spin-polarised) on 4 vCPUs (Intel Xeon), summing to 22 s.", "Our DFT code, r²SCAN relaxation, 3 runs (12 atoms): from 10 s (3×3×3 k-mesh, 6 steps) to 15 s (45 k-points, 8 steps) on 4 vCPUs (Intel Xeon), summing to 38 s.", "Our DFT code, r²SCAN relaxation (12 atoms, 180 k-points, 2 steps): 8 s on 16 vCPUs (Intel Xeon).", "Our DFT code, r²SCAN single point with band energies, 2 runs (12 atoms, 45 k-points): 8 s (bands at 106 k-points) and 9 s (bands at 93 k-points) on 16 vCPUs (Intel Xeon).", "Our DFT code, r²SCAN single point with band energies (12 atoms, 45 k-points, bands at 30 k-points): 9 s on 4 vCPUs (Intel Xeon).", "Our DFT code, r²SCAN+SOC single point with band energies (12 atoms, 24 k-points, bands at 10 k-points): 6 s on 16 vCPUs (AMD EPYC).", "Together these used 14 vCPU-minutes."]}}